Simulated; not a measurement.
{"formula": "NbVMn4", "space_group": "F-43m", "property": "magnetic ordering temperature, exchange couplings and magnons", "method": {"name": "r²SCAN linear response, with a classical Monte Carlo", "program": "The DFT code and UppASD 6.0.2"}, "notes": ["The spins are turned slightly, with all the electrons free to relax, and the energy is mapped on E = −Σ J e·e over pairs of unit vectors, so a positive J favours parallel spins.", "The model leaves out anisotropy, which can hold a collinear order against a small gain.", "The Curie–Weiss temperature is much rougher than an ordering temperature, and can have the wrong sign where couplings compete.", "A coupling's neighbours are the number of such pairs that an atom of its first site has, on average.", "The remaining notes are on the crystal's structure and ground state.", "r²SCAN can give a metal moments that are too large, or that the real one lacks, and can choose the wrong order."], "caution": "Some of these results are doubtful; see the notes after them.", "values": {"neel_temperature_K": null, "mean_field_temperature_K": null, "curie_weiss_temperature_K": -2160, "model_keeps_the_order": false, "magnon_bandwidth_meV": null, "mean_spins_with_what_they_induce_μB": {"V": 2.11, "Mn": 2.37}, "chief_couplings": [{"pair": "Mn–Mn", "distance_Å": 2.43, "neighbours": 2, "spins": "opposed", "J_meV": -99.5}, {"pair": "Mn–Mn", "distance_Å": 2.43, "neighbours": 1, "spins": "parallel", "J_meV": -69.6}, {"pair": "Mn–Mn", "distance_Å": 2.47, "neighbours": 1, "spins": "parallel", "J_meV": -79.0}, {"pair": "Mn–Mn", "distance_Å": 2.47, "neighbours": 2, "spins": "parallel", "J_meV": -12.8}, {"pair": "Mn–Mn", "distance_Å": 4.24, "neighbours": 8, "spins": "opposed", "J_meV": -5.6}, {"pair": "Mn–Mn", "distance_Å": 4.24, "neighbours": 4, "spins": "parallel", "J_meV": -3.5}, {"pair": "Mn–Mn", "distance_Å": 4.89, "neighbours": 2, "spins": "parallel", "J_meV": 35.6}, {"pair": "Mn–Mn", "distance_Å": 4.89, "neighbours": 6, "spins": "67% opposed", "J_meV": -10.9}, {"pair": "Mn–Mn", "distance_Å": 4.89, "neighbours": 4, "spins": "opposed", "J_meV": 4.8}, {"pair": "V–Mn", "distance_Å": 2.87, "neighbours": 12, "spins": "67% opposed", "J_meV": -44.5}, {"pair": "V–Mn", "distance_Å": 4.48, "neighbours": 4, "spins": "parallel", "J_meV": -18.2}, {"pair": "V–Mn", "distance_Å": 4.5, "neighbours": 8, "spins": "opposed", "J_meV": -11.4}, {"pair": "V–Mn", "distance_Å": 4.5, "neighbours": 4, "spins": "parallel", "J_meV": -7.0}]}, "structure": {"cell": {"a": 6.918}, "sites": [["Nb", "4a", 0, 0, 0], ["V", "4c", 0.25, 0.25, 0.25], ["Mn", "16e", 0.6239, 0.6239, 0.6239]], "relaxed_in": "r²SCAN", "starting_structure": "a calculated one from the Alexandria database"}, "ground_state": {"method": "r²SCAN", "program": "dft", "energy_above_hull_meV_per_atom": 148, "magnetic_order": "antiferromagnetic"}, "notes_on_the_results": {"notes": ["In this calculation it is a metal.", "All of one atom's couplings add up to: V +234, Mn +154 meV. In such a sum each counts as positive where it favours this order. The model fades them out between 12 and 24 Å, and each sum is of the faded ones, though the chief couplings are given whole. Pairs that the crystal's symmetry relates have different couplings in this order, which no Heisenberg model on a rigid lattice would give. One cause may be that the order strains the cell, so that the pairs' lengths differ from those listed by up to 0.05 Å. The couplings are therefore averaged, and then add up to: V +217, Mn +20.6 meV. In the model, parallel spins lie 309 meV per spin above this order, with the structure held.", "Cooled in UppASD, the model ends in a spiral or canted state, 68 meV per spin below this order. That gain is 69.3% of the cooled state's energy. In that state the Mn–Mn pairs at 2.43 Å that are opposed in this order have a mean cosine of −0.22, and the Mn–Mn pairs at 4.89 Å that are opposed in this order have a mean cosine of +0.25. That is for the averaged couplings. With those that were calculated, a small turn lowers this order's energy markedly, so a canted state or another order may lie lower.", "In a classical Monte Carlo (UppASD) the cooled state orders at 259 K, against 825 K in mean field. Since that state isn't the collinear order that was calculated, neither of its temperatures is given as a value. Couplings from small turns may not hold so far from the calculated order, so they suggest only that turning some spins would lower it.", "The response is on a k-mesh of 500 points, with a smearing of 0.1 eV.", "A metal's distant couplings converge slowly. In our test on 142 metals of up to 16 atoms, by the force theorem, a k-mesh 1.5 times as fine, with the couplings faded out by 36 Å, changed the mean-field temperature by a median 1%. It changed those stiffnesses and magnon speeds that we would give as values by a median 3%, and one in ten by over 14%, and it reversed the order's stability against small turns in 9 of the metals.", "The remaining notes are on the crystal's structure and ground state.", "In its magnetic order, a distortion shifts atoms by up to 0.04 Å, which is averaged out in the structure that is given."]}, "run_times": {"this_property": ["r²SCAN single point (12 atoms, 96 k-points, spin-polarised, light settings): 22 s on 4 vCPUs (Intel Xeon).", "r²SCAN single point with exchange couplings (12 atoms, 500 k-points, spin-polarised): 50 min on 16 vCPUs (Intel Xeon).", "UppASD, classical Heisenberg Monte Carlo temperature scan with the model's ground state (10 spins and 17,282 couplings per cell, supercells of some thousands of spins): 19 min on 4 vCPUs (Intel Xeon).", "Together these used 15 vCPU-hours."]}}